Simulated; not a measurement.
{"formula": "La3Pd3Al8", "space_group": "C2/m", "property": "relaxed structure and formation energy", "method": {"name": "r²SCAN", "program": "dft", "known_error": "On alloys and other crystals with few anions or none in our tests, it missed measured formation enthalpies by 0.05 eV per atom and volumes by 1.5% on average. Its competing phases and elements may have used any of our builds. Put on one zero, their energies agreed within 0.13 meV per atom in nine of ten, but about one magnetic run in fifty ended in another state."}, "notes": ["A learned potential took the relaxation's first steps, and DFT finished it. No distortion of lower symmetry was looked for, except any that an order of spins or orbitals brings, so the crystal may be unstable against one.", "The hull is built from a list of measured and predicted phases of these elements, in the same method. Most of those were relaxed by a learned potential and then loosely by DFT, which in a few left the potential's cell as it was.", "In our tests the cohesive energies of 22 transition metals missed by 0.4 eV per atom on average, and a compound carries its elements' errors in proportion.", "The states at the Fermi level are averaged over about 0.1 eV.", "A label such as La1 counts that element's sites, in the structure's order.", "The formation energy is relative to double hcp La, fcc Pd (ferromagnetic in r²SCAN, unlike the real metal; the moments lower that metal by about 10 meV per Pd atom) and fcc Al.", "Our list of phases has no other structure of this formula, so none was compared."], "values": {"formation_energy_eV_per_atom": -0.679, "energy_above_hull_meV_per_atom": 82, "cohesive_energy_eV_per_atom": 4.45, "band_gap_eV": 0.0, "states_at_fermi_level_per_eV_per_atom": 0.41, "unenhanced_sommerfeld_coefficient_mJ_per_K2_per_mol_of_atoms": 0.97, "density_g_per_cm3": 5.66, "volume_Å3_per_atom": 19.96, "magnetic_order": "none", "dimensions_of_bonding": 3, "is_polar": false, "nearest_neighbours_Å": {"Pd–Al": 2.56, "La–Al": 3.09}, "neighbours": {"La1": "8 Al (2 at 3.20, 2 at 3.28 and 4 at 3.30 Å), 4 Pd at 3.37 Å and 2 La at 3.85 Å [4 more Al at 3.78 Å]", "La2": "11 Al at 3.09 to 3.34 Å, 5 Pd (2 at 3.29, 1 at 3.38 and 2 at 3.69 Å) and 1 La at 3.85 Å", "Pd1": "8 Al (2 at 2.57, 4 at 2.75 and 2 at 2.78 Å) [distorted cube]", "Pd2": "5 Al (1 at 2.56, 3 at 2.59 and 1 at 2.74 Å) and 5 La (2 at 3.29, 2 at 3.37 and 1 at 3.38 Å)", "Al1": "1 Pd at 2.57 Å, 5 Al (2 at 2.71, 2 at 2.97 and 1 at 3.03 Å) and 4 La (2 at 3.10, 1 at 3.20 and 1 at 3.24 Å)", "Al2": "4 Pd (2 at 2.59, 1 at 2.74 and 1 at 2.78 Å), 2 Al at 3.00 Å and 4 La (2 at 3.20, 1 at 3.28 and 1 at 3.34 Å)", "Al3": "1 Pd at 2.59 Å, 4 Al (2 at 2.71, 1 at 2.78 and 1 at 3.03 Å) and 5 La (2 at 3.09, 2 at 3.30 and 1 at 3.32 Å)", "Al4": "3 Pd (1 at 2.56 and 2 at 2.75 Å), 6 Al at 2.78 to 3.05 Å and 2 La at 3.24 and 3.32 Å"}, "shortest_distances_of_other_pairs_Å": {"Pd–Pd": 3.88}, "lowest_mixture_of_other_formulas": [{"formula": "La3Pd2Al7", "space_group": "R-3m", "share_of_atoms": 0.429, "formation_energy_eV_per_atom": -0.714, "structure_is_from": "Alexandria"}, {"formula": "LaPdAl3", "space_group": "I4mm", "share_of_atoms": 0.357, "formation_energy_eV_per_atom": -0.747, "structure_is_from": "Alexandria"}, {"formula": "LaPd2Al3", "space_group": "P6/mmm", "share_of_atoms": 0.214, "formation_energy_eV_per_atom": -0.877, "structure_is_from": "the Materials Project"}], "energy_above_that_mixture_meV_per_atom": 82}, "structure": {"cell": {"a": 16.18, "b": 4.562, "c": 9.075, "beta": 123.44}, "sites": [["La", "2a", 0, 0, 0], ["La", "4i", 0.285, 0, 0.3006], ["Pd", "2c", 0, 0, 0.5], ["Pd", "4i", 0.3472, 0, 1.0005], ["Al", "4i", 0.131, 0, 0.4231], ["Al", "4i", 0.1479, 0, 0.8592], ["Al", "4i", 0.3491, 0, 0.7165], ["Al", "4i", 0.4926, 0, 0.3248]], "relaxed_in": "r²SCAN", "before_relaxation": {"source": "a calculated one from the Alexandria database", "space_group": "C2/m", "cell": {"a": 16.196, "b": 4.595, "c": 9.042, "beta": 123.18}, "sites": [["La", "2a", 0, 0, 0], ["La", "4i", 0.2858, 0, 0.3033], ["Pd", "2c", 0, 0, 0.5], ["Pd", "4i", 0.3449, 0, 0.9998], ["Al", "4i", 0.1318, 0, 0.4224], ["Al", "4i", 0.1472, 0, 0.8566], ["Al", "4i", 0.3495, 0, 0.7183], ["Al", "4i", 0.4928, 0, 0.324]]}}, "notes_on_the_results": {"notes": ["No lower state came from starting with parallel or opposed spins."]}, "run_times": {"relaxation_and_ground_state": ["The learned potential PET-MAD, first guess at the structure, which DFT may not use (14 atoms): 10 s on 4 vCPUs (Intel Xeon).", "r²SCAN single point, 4 runs (14 atoms): from 18 s (135 k-points, light settings) to 30 s (40 k-points, spin-polarised) on 4 vCPUs (Intel Xeon), summing to 86 s.", "r²SCAN single point, 10 runs: from 8 s (14 atoms, 160 k-points, light settings) to 61 s (28 atoms, 72 k-points, spin-polarised, light settings) on 16 vCPUs (Intel Xeon), summing to 4.8 min.", "r²SCAN relaxation (14 atoms, 135 k-points, 7 steps): 28 s on 16 vCPUs (Intel Xeon).", "r²SCAN single point with band energies (14 atoms, 144 k-points, bands at 214 k-points): 52 s on 16 vCPUs (Intel Xeon).", "Together these used 1.8 vCPU-hours."]}}